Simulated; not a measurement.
{"formula": "Ti4GaN2", "space_group": "Cmcm", "property": "relaxed structure and formation energy", "method": {"name": "r²SCAN", "program": "dft", "known_error": "On compounds other than oxides and halides in our tests, it missed measured formation enthalpies by 0.06 eV per atom and volumes by 1.6% on average. Its competing phases and elements may have used any of our builds. Put on one zero, their energies agreed within 0.13 meV per atom in nine of ten, but about one magnetic run in fifty ended in another state."}, "notes": ["A learned potential took the relaxation's first steps, and DFT finished it. No distortion of lower symmetry was looked for, except any that an order of spins or orbitals brings, so the crystal may be unstable against one.", "The hull is built from a list of measured and predicted phases of these elements, in the same method. Most of those were relaxed by a learned potential and then loosely by DFT, which in a few left the potential's cell as it was.", "In our tests the cohesive energies of 22 transition metals missed by 0.4 eV per atom on average, and a compound carries its elements' errors in proportion.", "The states at the Fermi level are averaged over about 0.1 eV.", "A label such as Ti1 counts that element's sites, in the structure's order.", "The formation energy is relative to ω-Ti (lower in r²SCAN than its usual form), α-Ga and N₂ molecules.", "Our list of phases has no other structure of this formula, so none was compared."], "structure": {"cell": {"a": 3.114, "b": 10.336, "c": 10.742}, "sites": [["Ti", "4a", 0, 0, 0], ["Ti", "4c", 0, 0.4131, 0.25], ["Ti", "8f", 0, 0.2585, 0.6031], ["Ga", "4c", 0, 0.109, 0.25], ["N", "8f", 0, 0.366, 0.0604]], "relaxed_in": "r²SCAN", "before_relaxation": {"source": "a calculated one from the Alexandria database", "space_group": "Cmcm", "cell": {"a": 3.129, "b": 10.384, "c": 10.818}, "sites": [["Ti", "4a", 0, 0, 0], ["Ti", "4c", 0, 0.4125, 0.25], ["Ti", "8f", 0, 0.2577, 0.6023], ["Ga", "4c", 0, 0.1098, 0.25], ["N", "8f", 0, 0.3664, 0.0605]]}}, "values": {"formation_energy_eV_per_atom": -1.375, "energy_above_hull_meV_per_atom": 31, "cohesive_energy_eV_per_atom": 5.83, "band_gap_eV": 0.0, "states_at_fermi_level_per_eV_per_atom": 0.43, "unenhanced_sommerfeld_coefficient_mJ_per_K2_per_mol_of_atoms": 1.02, "density_g_per_cm3": 5.56, "volume_Å3_per_atom": 12.35, "magnetic_order": "none", "dimensions_of_bonding": 3, "is_polar": false, "nearest_neighbours_Å": {"Ti–N": 2.07, "Ti–Ga": 2.55}, "neighbours": {"Ti1": "4 N at 2.18 Å, 12 Ti at 2.89 to 3.23 Å and 2 Ga at 2.91 Å", "Ti2": "2 N at 2.09 Å (153° apart), 2 Ga at 2.55 Å and 10 Ti (4 at 2.84, 2 at 3.11 and 4 at 3.23 Å) [1 more Ga at 3.14 Å]", "Ti3": "3 N (2 at 2.07 and 1 at 2.08 Å), 2 Ga at 2.61 Å and 10 Ti at 2.71 to 3.16 Å", "Ga": "8 Ti (2 at 2.55, 4 at 2.61 and 2 at 2.91 Å)", "N": "6 Ti at 2.07 to 2.18 Å [NTi₆ octahedron, angles 82 to 98°]"}, "shortest_distances_of_other_pairs_Å": {"Ga–Ga": 3.11}, "lowest_mixture_of_other_formulas": [{"formula": "Ti3GaN", "space_group": "Cmcm", "share_of_atoms": 0.571, "formation_energy_eV_per_atom": -1.175, "structure_is_from": "OQMD"}, {"formula": "Ti6N5", "space_group": "C2/m", "share_of_atoms": 0.314, "formation_energy_eV_per_atom": -1.854, "structure_is_from": "Alexandria"}, {"formula": "Ti2GaN", "space_group": "P6_3/mmc", "share_of_atoms": 0.114, "formation_energy_eV_per_atom": -1.325, "structure_is_from": "the Materials Project"}], "energy_above_that_mixture_meV_per_atom": 31}, "notes_on_the_results": {"notes": ["Through its 4 N, Ti1 shares edges with 4 Ti, and corners with 12 Ti (Ti–N–Ti 95 to 175°). Through its 2 N, Ti2 shares corners with 10 Ti (Ti–N–Ti 86 to 161°). Through its 3 N, Ti3 shares edges with 3 Ti, and corners with 9 Ti (Ti–N–Ti 86 to 175°). That count leaves out Ga.", "The relaxed crystal is itself among the listed phases, one from Alexandria.", "No lower state came from starting with parallel or opposed spins."]}, "run_times": {"relaxation_and_ground_state": ["The learned potential PET-MAD, first guess at the structure, which DFT may not use (14 atoms): 13 s on 4 vCPUs (AMD EPYC).", "r²SCAN single point, 8 runs (14 atoms): from 11 s (192 k-points, light settings) to 28 s (192 k-points, spin-polarised, light settings) on 4 vCPUs (AMD EPYC), summing to 2.7 min.", "r²SCAN single point, 4 runs: from 11 s (14 atoms, 576 k-points) to 21 s (28 atoms, 96 k-points, spin-polarised, light settings) on 16 vCPUs (AMD EPYC), summing to 67 s.", "r²SCAN relaxation (14 atoms, 240 k-points, 5 steps): 11 s on 16 vCPUs (AMD EPYC).", "r²SCAN single point with band energies (14 atoms, 324 k-points, bands at 240 k-points): 11 s on 16 vCPUs (AMD EPYC).", "Together these used 35 vCPU-minutes."]}}